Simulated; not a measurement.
{"formula": "SrSnSi3O9", "space_group": "P-6c2", "property": "point defect", "of": {"defect": "N on O's site", "site": ["O", "6k", 0.4157, 0.2852, 0.25]}, "method": {"name": "DD-RSH-CAM supercell at one k-point, with the atoms held where r²SCAN left them after a search in PBEsol, and corrected for its size", "program": "VASP 6.6.1, with our DFT code for the band gap and the permittivities, and pydefect 0.10.1 for the correction", "known_error": "Four deep acceptors' levels were 0.4 to 1.2 eV deeper than measured."}, "notes": ["VASP then ran DD-RSH-CAM on three of the defect's structures and on the perfect cell, with the atoms held. Those are the states that were stable in r²SCAN or might become so, and the hybrid hasn't tested any other charge. The valence-band top is the perfect cell's highest level, moved by r²SCAN's step from its k-point to the true top, and the gap of 8.3 eV is DD-RSH-CAM's by our DFT code. These values leave out spin–orbit coupling, which hardly changes the ground state's gap. DD-RSH-CAM's share of exact exchange falls from 100% at short range to 37% at long range, which is the inverse of the crystal's electronic permittivity, and is half way between at 0.3 Å.", "Only the nearest neighbours are listed, so longer bonds may be left out.", "In our tests on nine oxides of Zn, Cd or main-group metals, DD-RSH-CAM's gap was always wider than the measured one, by 0.7 eV on average. So this gap may be too wide, and levels may lie nearer one edge or both than is given.", "The remaining notes are on the crystal's structure and ground state.", "The gap in r²SCAN is typically 20 to 30% too narrow, by our tests."], "caution": "Some of these results are doubtful; see the notes after them.", "structure": {"cell": {"a": 6.614, "c": 9.902}, "sites": [["Sr", "2a", 0, 0, 0], ["Sn", "2c", "1/3", "2/3", 0], ["Si", "6k", 0.4379, 0.0497, 0.25], ["O", "6k", 0.4157, 0.2852, 0.25], ["O", "12l", 0.0873, 0.3969, 0.1135]], "relaxed_in": "r²SCAN", "starting_structure": "a guess, made by putting other elements into another crystal's structure, and relaxing or resizing it with learned potentials"}, "values": {"host_band_gap_eV": 8.3, "stable_charges": null, "transition_levels": [{"charges": "+1/0", "above_valence_band_eV": null, "below_conduction_band_eV": null}, {"charges": "0/-1", "above_valence_band_eV": 4.67, "below_conduction_band_eV": 3.63}]}, "ground_state": {"method": "r²SCAN", "program": "our DFT code", "energy_above_hull_meV_per_atom": 0, "magnetic_order": "none"}, "notes_on_the_results": {"notes": ["Charges from +1 to −1 were calculated, in a supercell of 84 atoms whose images lie 9.9 Å apart. There, at one mean-value k-point, away from Γ, VASP relaxed ten defect structures with PBEsol, and then, with r²SCAN, the best at each charge that the defect held. A relaxation stops, often at its first step in the second functional, once it is predicted to gain under 4 meV more in the first or 8 meV in the second, and that gain is counted. One that runs out of steps may have up to 50 meV left. The size correction (after Kumagai and Oba) uses a static permittivity of 7.2 to 7.6 by axis. Of two sites it is on the one that is lowest at a charge of −1, by 0.27 eV in PBEsol. Its other charges were started only there, and on another site its levels may differ.", "The study in r²SCAN has these doubts. At a charge of +1, but for the move of the valence-band top to HSE06's, holes are bound hardly more deeply than in the perfect crystal, if at all, and may lie on the host. So that charge isn't counted. Whether a charge more positive than 0 is stable isn't known, since that turns on an energy that this method can't give. The hybrid ran only on its structures, so a level beside a charge of +1 isn't settled here either.", "As the Fermi level rises through the gap, the defect's charge seems to go from +1 to 0, then −1. (+1/0) isn't settled, and came out 0.73 eV above the valence-band top and 7.58 eV below the conduction-band bottom. (0/−1) lies 4.67 eV above the valence-band top and 3.63 eV below the conduction-band bottom.", "Counting from the valence-band top, the study from r²SCAN's energies, in HSE06's gap of 5.7 eV, has (+1/0) at 0.32 eV; (0/−1) at 2.78 eV. That puts (+1/0) 5.40 eV and (0/−1) 2.95 eV below HSE06's conduction-band bottom. Not all of that study's levels are settled.", "At a charge of −1, it has 2 Si at 1.66 Å, where O had 2 Si at 1.63 Å. At a charge of 0, with one unpaired electron and 81% of the atoms' spin on one N, it has 2 Si at 1.72 Å, where O had 2 Si at 1.63 Å. At a charge of +1, it has 2 Si at 1.73 Å, where O had 2 Si at 1.63 Å.", "At a charge of +1, DD-RSH-CAM leaves a force of 3.3 eV/Å, net of any in the perfect cell, on an atom, so that state might gain up to some tenths of an eV by relaxing."]}, "run_times": {"this_property": ["Our DFT code, r²SCAN DFPT permittivity and Born charges with their ground state (28 atoms, 48 k-points, further k-points of its own for the field's response): 17 s on 16 vCPUs (AMD EPYC).", "Our DFT code, RPA@r²SCAN dielectric matrix at one q-point with its ground state (28 atoms, 4 k-points, 1,565 empty bands, 150 eV screening cutoff): 98 s on 16 vCPUs (Intel Xeon).", "Our DFT code, DD-RSH-CAM single point (28 atoms, 18 k-points): 77 s on 16 vCPUs (Intel Xeon).", "Our DFT code, DD-RSH-CAM's screened stand-in single point with band energies (28 atoms, 18 k-points, bands at 1 k-point): 63 s on 16 vCPUs (Intel Xeon).", "Our DFT code, r²SCAN single point (28 atoms, 48 k-points): 28 s on 4 vCPUs (Intel Xeon).", "Our DFT code, HSE06 single point with band energies (28 atoms, 18 k-points, bands at 1 k-point): 35 s on 16 vCPUs (AMD EPYC).", "Our DFT code, r²SCAN single point with band energies (28 atoms, 75 k-points, bands at 4 k-points): 21 s on 4 vCPUs (Intel Xeon).", "Our DFT code, r²SCAN DFPT Γ-point phonons, permittivity and Born charges with their ground state (28 atoms, 48 k-points, further k-points of its own for the field's response): 81 s on 16 vCPUs (AMD EPYC).", "pydefect, finite-size charge corrections, 11 runs: 3 to 4 s each on 4 vCPUs (AMD EPYC), summing to 36 s.", "Its runs, timed or not, include those on the perfect crystal, and the semilocal search for the defect's structures."]}}